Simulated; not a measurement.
{"formula": "HfZrCo2", "space_group": "Cmcm", "property": "relaxed structure and formation energy", "method": {"name": "r²SCAN", "program": "dft", "known_error": "On magnetic metals in our tests, it missed measured formation enthalpies by 0.08 eV per atom and volumes by 2% on average. Its competing phases and elements may have used any of our builds. Put on one zero, their energies agreed within 0.13 meV per atom in nine of ten, but about one magnetic run in fifty ended in another state."}, "notes": ["A learned potential took the relaxation's first steps, and DFT finished it. No distortion of lower symmetry was looked for, except any that an order of spins or orbitals brings, so the crystal may be unstable against one.", "The values with spin–orbit coupling rest on a further run, with no atom moved and the spins started along c. All the others leave it out.", "The hull is built from a list of measured and predicted phases of these elements, in the same method. Most of those were relaxed by a learned potential and then loosely by DFT, which in a few left the potential's cell as it was.", "In our tests the cohesive energies of 22 transition metals missed by 0.4 eV per atom on average, and a compound carries its elements' errors in proportion.", "The states at the Fermi level are averaged over about 0.1 eV.", "The formation energy is relative to hcp Hf, ω-Zr (lower in r²SCAN than its usual form) and ferromagnetic fcc Co (lower in r²SCAN than its usual form).", "r²SCAN puts the magnetic metals Cr, Fe and Co too low in energy beside many of their compounds, so one that has been made can seem unstable, most of all where that element is among its competing phases. In our tests, the formation energies of CoSb, Co₂P, Zr₂Co, HfCo₂, FeGe, FeSi and Cr₃Si lay about 0.1 to 0.2 eV per atom above measured ones, but those of Pt's alloys with Cr or Fe (CrPt₃, FePt, FePt₃ and Fe₃Pt) lay about as far below.", "r²SCAN can give a metal moments that are too large, or that the real one lacks, and can choose the wrong order."], "structure": {"cell": {"a": 6.386, "b": 9.018, "c": 4.507}, "sites": [["Hf", "4c", 0, 0.1235, 0.25], ["Zr", "4c", 0, 0.6265, 0.25], ["Co", "8g", 0.2477, 0.8751, 0.25]], "relaxed_in": "r²SCAN", "before_relaxation": {"source": "a calculated one from the Alexandria database", "space_group": "Cmcm", "cell": {"a": 6.376, "b": 8.954, "c": 4.483}, "sites": [["Hf", "4c", 0, 0.1241, 0.25], ["Zr", "4c", 0, 0.6258, 0.25], ["Co", "8g", 0.245, 0.8751, 0.25]]}}, "values": {"formation_energy_eV_per_atom": -0.363, "energy_above_hull_meV_per_atom": 2, "cohesive_energy_eV_per_atom": 5.74, "band_gap_eV": 0.0, "states_at_fermi_level_per_eV_per_atom": 0.45, "unenhanced_sommerfeld_coefficient_mJ_per_K2_per_mol_of_atoms": 1.06, "density_g_per_cm3": 9.92, "volume_Å3_per_atom": 16.22, "magnetic_order": "ferromagnetic", "kind_of_order_is_decided_in_this_method": true, "net_moment_μB_per_formula_unit": 1.95, "formation_energy_with_spin_orbit_eV_per_atom": -0.368, "band_gap_with_spin_orbit_eV": 0.0, "states_at_fermi_level_with_spin_orbit_per_eV_per_atom": 0.45, "dimensions_of_bonding": 3, "is_polar": false, "nearest_neighbours_Å": {"Hf–Co": 2.74, "Zr–Co": 2.74}, "neighbours": {"Hf": "8 Co (2 at 2.74, 4 at 2.75 and 2 at 2.78 Å), 2 Hf at 3.17 Å and 4 Zr at 3.19 Å", "Zr": "8 Co (2 at 2.74, 4 at 2.77 and 2 at 2.78 Å), 4 Hf at 3.19 Å and 2 Zr at 3.21 Å", "Co": "4 Hf (1 at 2.74, 2 at 2.75 and 1 at 2.78 Å), 4 Zr (1 at 2.74, 2 at 2.77 and 1 at 2.78 Å) and 6 Co (1 at 3.16, 4 at 3.19 and 1 at 3.22 Å)"}, "lowest_mixture_of_other_formulas": [{"formula": "HfCo", "space_group": "Pm-3m", "share_of_atoms": 0.5, "formation_energy_eV_per_atom": -0.412, "structure_is_from": "the Materials Project"}, {"formula": "ZrCo", "space_group": "Pm-3m", "share_of_atoms": 0.5, "formation_energy_eV_per_atom": -0.318, "structure_is_from": "the Materials Project"}], "energy_above_that_mixture_meV_per_atom": 2}, "notes_on_the_results": {"notes": ["Another structure of this formula, one from the Materials Project in space group Fm-3m, lies 1 meV per atom above the crystal, which counts as a tie, and has nearly the same volume."]}, "run_times": {"relaxation_and_ground_state": ["The learned potential PET-OMat, first guess at the structure, which DFT may not use (8 atoms): 11 s on 4 vCPUs (AMD EPYC).", "r²SCAN single point, 8 runs (8 atoms): from 9 s (240 k-points, light settings) to 28 s (288 k-points, spin-polarised, light settings) on 4 vCPUs (Intel Xeon), summing to 2.9 min.", "r²SCAN single point, 13 runs (spin-polarised): from 13 s (16 atoms, 120 k-points, light settings) to 56 s (16 atoms, 360 k-points) on 16 vCPUs (Intel Xeon), summing to 5.9 min.", "r²SCAN relaxation, 6 runs (spin-polarised): from 20 s (8 atoms, 288 k-points, 6 steps) to 71 s (16 atoms, 320 k-points, 4 steps) on 16 vCPUs (Intel Xeon), summing to 4.6 min.", "r²SCAN single point with band energies (8 atoms, 672 k-points, bands at 283 k-points, spin-polarised): 33 s on 16 vCPUs (Intel Xeon).", "r²SCAN single point with density of states (8 atoms, 216 k-points, 1,728-point k-mesh for the density of states, spin-polarised): 19 s on 16 vCPUs (Intel Xeon).", "r²SCAN+SOC single point with density of states (8 atoms, 216 k-points, 1,728-point k-mesh for the density of states): 62 s on 16 vCPUs (Intel Xeon).", "Together these used 3.5 vCPU-hours."]}}